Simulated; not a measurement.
{"formula": "Li2HfAsP", "space_group": "P3m1", "property": "band gap", "method": {"name": "HSE06, without phonons or spin–orbit coupling, but for the values that name the coupling", "program": "dft", "known_error": "In our tests HSE06 closed several narrow gaps, of up to 0.3 eV, and an optical one of 0.75 eV. A zero can also be false where the real crystal has a lower symmetry."}, "caution": "The crystal's structure or ground state is in some doubt; see the notes after the results.", "values": {"band_gap_eV": 0.0, "band_gap_with_spin_orbit_eV": 0.0}, "structure": {"cell": {"a": 3.894, "c": 6.676}, "sites": [["Li", "1a", 0, 0, 0], ["Li", "1b", "1/3", "2/3", 0.2473], ["Hf", "1c", "2/3", "1/3", 0.6374], ["As", "1a", 0, 0, 0.4029], ["P", "1b", "1/3", "2/3", 0.8523]], "relaxed_in": "r²SCAN", "starting_structure": "a calculated one from the Open Quantum Materials Database"}, "ground_state": {"method": "r²SCAN", "program": "dft", "energy_above_hull_meV_per_atom": 3, "band_gap_eV": 0.0, "band_gap_with_spin_orbit_eV": 0.0, "magnetic_order": "none"}, "notes_on_the_results": {"notes": ["The bands touch, cross or nearly do, so any gap is under 0.05 eV.", "The band edges aren't followed once the gap has closed, so how far the bands overlap or have crossed is unknown.", "When HSE06 is made self-consistent with spin–orbit coupling, any gap is still under 0.05 eV.", "The remaining notes are on the crystal's structure and ground state.", "The ground state's bands, in r²SCAN, touch or overlap only slightly, and that functional can close a real gap."]}, "run_times": {"this_property": ["HSE06 single point with band energies (5 atoms, 196 k-points, bands at 3 k-points): 35 s on 16 vCPUs (Intel Xeon).", "HSE06+SOC single point with band energies (5 atoms, 196 k-points, bands at 1 k-point): 47 s on 16 vCPUs (AMD EPYC).", "Together these used 22 vCPU-minutes."]}}